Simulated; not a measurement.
{"formula": "RhCuSn4", "space_group": "I4/mcm", "property": "relaxed structure and formation energy", "method": {"name": "r²SCAN", "program": "dft", "known_error": "On alloys and other crystals with few anions or none in our tests, it missed measured formation enthalpies by 0.05 eV per atom and volumes by 1.5% on average. Its competing phases and elements may have used any of our builds. Put on one zero, their energies agreed within 0.13 meV per atom in nine of ten, but about one magnetic run in fifty ended in another state."}, "notes": ["A learned potential took the relaxation's first steps, and DFT finished it. No distortion of lower symmetry was looked for, except any that an order of spins or orbitals brings, so the crystal may be unstable against one.", "The values with spin–orbit coupling rest on a further run, with no atom moved. All the others leave it out.", "The hull is built from a list of measured and predicted phases of these elements, in the same method. Most of those were relaxed by a learned potential and then loosely by DFT, which in a few left the potential's cell as it was.", "In our tests the cohesive energies of 22 transition metals missed by 0.4 eV per atom on average, and a compound carries its elements' errors in proportion.", "The states at the Fermi level are averaged over about 0.1 eV.", "The formation energy is relative to fcc Rh, fcc Cu and grey Sn.", "Our list of phases has no other structure of this formula, so none was compared.", "r²SCAN puts grey tin, the reference for Sn, about 0.1 eV per atom too far below white tin, the metal (against the real difference in Mehl et al., arXiv:2010.07168). So a metal's formation energy can be about 0.1 eV too high for each Sn atom, as our fit to measured intermetallics also finds, with a wide scatter. That changes its energy above the hull only where elemental Sn is a competing phase."], "values": {"formation_energy_eV_per_atom": -0.125, "energy_above_hull_meV_per_atom": 79, "cohesive_energy_eV_per_atom": 3.85, "band_gap_eV": 0.0, "states_at_fermi_level_per_eV_per_atom": 0.26, "unenhanced_sommerfeld_coefficient_mJ_per_K2_per_mol_of_atoms": 0.61, "density_g_per_cm3": 8.71, "volume_Å3_per_atom": 20.37, "magnetic_order": "none", "formation_energy_with_spin_orbit_eV_per_atom": -0.12, "band_gap_with_spin_orbit_eV": 0.0, "states_at_fermi_level_with_spin_orbit_per_eV_per_atom": 0.26, "dimensions_of_bonding": 3, "is_polar": false, "nearest_neighbours_Å": {"Rh–Cu": 2.8, "Rh–Sn": 2.81}, "neighbours": {"Rh": "2 Cu at 2.80 Å and 8 Sn at 2.81 Å", "Cu": "2 Rh at 2.80 Å and 8 Sn at 2.90 Å", "Sn": "2 Rh at 2.81 Å, 2 Cu at 2.90 Å and 9 Sn at 2.98 to 3.51 Å"}, "lowest_mixture_of_other_formulas": [{"formula": "RhSn2", "space_group": "Fm-3m", "share_of_atoms": 0.5, "formation_energy_eV_per_atom": -0.407, "structure_is_by_analogy": true}, {"formula": "Sn", "share_of_atoms": 0.333}, {"formula": "Cu", "share_of_atoms": 0.167}], "energy_above_that_mixture_meV_per_atom": 79}, "structure": {"cell": {"a": 6.607, "c": 11.2}, "sites": [["Rh", "4a", 0, 0, 0.25], ["Cu", "4c", 0, 0, 0], ["Sn", "16l", 0.1596, 0.6596, 0.133]], "relaxed_in": "r²SCAN", "before_relaxation": {"source": "a calculated one from the Alexandria database", "space_group": "I4/mcm", "cell": {"a": 6.67, "c": 11.338}, "sites": [["Rh", "4a", 0, 0, 0.25], ["Cu", "4c", 0, 0, 0], ["Sn", "16l", 0.1591, 0.6591, 0.1331]]}}, "notes_on_the_results": {"notes": ["No lower state came from starting with parallel or opposed spins.", "Its electrons could fill whole bands, but these overlap the next by at least 0.70 eV."]}, "run_times": {"relaxation_and_ground_state": ["The learned potential PET-MAD, first guess at the structure, which DFT may not use (12 atoms): 10 s on 4 vCPUs (AMD EPYC).", "r²SCAN single point, 7 runs (12 atoms): from 13 s (128 k-points, light settings) to 43 s (128 k-points, spin-polarised, light settings) on 4 vCPUs (Intel Xeon), summing to 3.3 min.", "r²SCAN single point, 4 runs (24 atoms, 64 k-points, spin-polarised, light settings): 8 to 37 s each on 16 vCPUs, summing to 1.8 min.", "r²SCAN relaxation, 2 runs (12 atoms, 4 steps): 16 s (432 k-points) and 17 s (200 k-points) on 16 vCPUs (Intel Xeon).", "r²SCAN single point with band energies, 2 runs (12 atoms, 200 k-points): 14 s (bands at 90 k-points) and 32 s (bands at 303 k-points) on 16 vCPUs (Intel Xeon).", "r²SCAN single point with band energies, 2 runs (12 atoms, 200 k-points): 37 s (bands at 28 k-points) and 58 s (bands at 15 k-points) on 4 vCPUs (Intel Xeon).", "r²SCAN single point with density of states (12 atoms, 75 k-points, 600-point k-mesh for the density of states): 58 s on 4 vCPUs (Intel Xeon).", "r²SCAN+SOC single point with density of states (12 atoms, 75 k-points, 600-point k-mesh for the density of states): 31 s on 16 vCPUs (Intel Xeon).", "Together these used 82 vCPU-minutes."]}}